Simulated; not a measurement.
{"formula": "MgZn7O8", "space_group": "Cm", "property": "point defect", "of": {"defect": "Li on Mg's site"}, "method": {"name": "HSE06 supercell at one k-point, with the atoms held where r²SCAN left them after a search in PBEsol, and corrected for its size", "program": "VASP 6.6.1, with our DFT code for the band gap and the permittivities, and pydefect 0.10.1 for the correction", "known_error": "Only two deep acceptors' levels were checked, which were 0.06 and 0.13 eV deeper than measured; it binds localised holes less deeply than our study in r²SCAN, by up to 2 eV in the widest gaps."}, "notes": ["Charges from +1 to −1 were calculated, in a supercell of 64 atoms whose images lie 10.0 Å apart. There, at one mean-value k-point, away from Γ, VASP relaxed eight defect structures with PBEsol, and then, with r²SCAN, the best at each charge that the defect held. A relaxation stops, often at its first step in the second functional, once it is predicted to gain under 4 meV more in the first or 8 meV in the second, and that gain is counted. One that runs out of steps may have up to 50 meV left. The size correction (after Kumagai and Oba) uses a static permittivity of 8.2 to 9.1 by axis.", "Only the nearest neighbours are listed, so longer bonds may be left out.", "The remaining notes are on the crystal's structure and ground state.", "The gap of an oxide of Zn, Cd, In or tetravalent Sn in r²SCAN is often half the real one."], "caution": "Some of these results are doubtful; see the notes after them.", "structure": {"cell": {"a": 10.398, "b": 6.478, "c": 7.649, "beta": 132.82}, "sites": [["Mg", "2a", 0, 0, 0], ["Zn", "2a", 0.0854, 0, 0.6678], ["Zn", "2a", 0.5023, 0, 0.0019], ["Zn", "2a", 0.5832, 0, 0.6656], ["Zn", "4b", 0.2499, 0.2514, 0.4994], ["Zn", "4b", 0.3349, 0.2482, 0.167], ["O", "2a", 0.1894, 0, 0.9999], ["O", "2a", 0.2754, 0, 0.6672], ["O", "2a", 0.6926, 0, 0.0006], ["O", "2a", 0.775, 0, 0.6682], ["O", "4b", 0.0245, 0.2493, 0.166], ["O", "4b", 0.441, 0.2505, 0.5001]], "relaxed_in": "r²SCAN", "starting_structure": "an ordered model of a disordered alloy, made by putting other elements into a structure from the Materials Project or the Crystallography Open Database and relaxing it with the learned potential PET-OMat"}, "values": {"host_band_gap_eV": 2.82, "stable_charges": [0, -1], "further_charges_may_be_stable": true, "transition_levels": [{"charges": "0/-1", "above_valence_band_eV": null, "below_conduction_band_eV": null}]}, "ground_state": {"method": "r²SCAN", "program": "our DFT code", "energy_above_hull_meV_per_atom": 12, "magnetic_order": "none"}, "notes_on_the_results": {"notes": ["VASP then ran HSE06 on two of the defect's structures and on the perfect cell, with the atoms held. Those are the states that were stable in r²SCAN or might become so, and the hybrid hasn't tested any other charge. The valence-band top is the perfect cell's highest level, moved by r²SCAN's step from its k-point to the true top, and the gap of 2.8 eV is HSE06's by our DFT code.", "As the Fermi level rises through the gap, the defect's charge goes from 0 to −1. (0/−1) isn't settled: at a charge of 0, the study in r²SCAN, with self-interaction taken out, traps its hole, and the hybrid binds it less than that study does, and by under 0.6 eV if at all, on a structure from that study. It isn't known whether the defect can turn positive.", "Counting from the valence-band top, the study from r²SCAN's energies, in the same gap, has (0/−1) at 0.57 eV. That study's energy at a charge of 0 isn't plain r²SCAN's, whose self-interaction tends to spread a carrier. The trapped hole's energy is taken from its orbital, as calculated in the same structure without that carrier.", "At a charge of −1, it has 4 O at 1.96 Å, where Mg had 4 O at 1.96 Å.", "With self-interaction taken out, the study in r²SCAN traps a hole 0.57 eV from the valence-band top, at a charge of 0. Methods can differ by half an eV or more on such a carrier, even on one structure.", "These further numbers aren't settled. A state at a charge of 0 isn't counted, since a carrier is bound less than in r²SCAN with its self-interaction taken out. If it is counted, then by HSE06's own states, at 0 and −1, (0/−1) lies 0.28 eV above the valence-band top.", "No starting structure put a second hole into the first one's distortion, so a state with two may lie lower than any here, which would deepen its level or add one.", "HSE06 often makes so wide a gap too narrow, by a few tenths of an eV or, in the widest, by over 2 eV, so levels may lie further from one edge or both than is given, and one just inside the true gap may be missed."]}, "run_times": {"this_property": ["Our DFT code, r²SCAN single point (16 atoms, 45 k-points): 9 s on 4 vCPUs (AMD EPYC 9R45).", "Our DFT code, HSE06 single point (16 atoms, 45 k-points): 49 s on 16 vCPUs (Intel Xeon 6975P-C).", "Our DFT code, r²SCAN single point with band energies (16 atoms, 100 k-points, bands at 4 k-points): 26 s on 4 vCPUs (Intel Xeon 6975P-C).", "Our DFT code, r²SCAN DFPT Γ-point phonons, permittivity and Born charges with their ground state (16 atoms, 96 k-points, 336-point k-mesh for the density and further k-points of its own for the field's response): 19 min on 4 vCPUs (Intel Xeon Platinum 8488C).", "pydefect, finite-size charge corrections, 12 runs: 2 to 3 s each on 4 vCPUs, summing to 30 s.", "Its runs, timed or not, include those on the perfect crystal, and the semilocal search for the defect's structures."]}}